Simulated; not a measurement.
{"formula": "CaI2", "space_group": "P-3m1", "property": "relaxed structure and ground state", "method": {"name": "MS2", "program": "VASP 6.6.1", "in_general": "The crystal is relaxed with density functional theory in VASP, a plane-wave PAW code, using MS2, a meta-GGA functional, with spin. DFT starts from a learned potential's guess (PET-MAD or PET-OMat) where that lies near the starting structure, and from the starting structure too where the guess goes far. A few collinear magnetic orders are tried wherever a moment survives, and the relaxation keeps the starting symmetry unless such an order lowers it. All this is at 0 K, for perfectly ordered crystals, without zero-point energy, spin–orbit coupling, a Hubbard U or long-range dispersion forces. VASP gives the energies, forces and stresses, and our own optimiser moves the atoms and the cell, with the stress corrected for the finite cutoff. In our tests, runs on one structure settled in states up to 0.17 eV per atom apart, and volumes were up to 8% too small.", "caveats": ["Spin–orbit coupling, which is left out, may narrow this gap. In our tests on 207 iodides, pooled over methods from PBE and r²SCAN to hybrids and G₀W₀, it took 0.2 eV off the gap in the median, and up to 0.5."]}, "values": {"volume_Å3_per_atom": 43.49, "density_g_per_cm3": 3.74, "formation_energy_eV_per_atom": -1.711, "band_gap_eV": 4.25, "least_direct_gap_eV": 4.82, "magnetic_order": "none"}, "structure": {"cell": {"a": 4.522, "c": 7.367}, "sites": [["Ca", "1a", 0, 0, 0], ["I", "2d", "1/3", "2/3", 0.2384]], "relaxed_in": "MS2", "starting_structure": "a calculated one from the Materials Project", "before_relaxation": {"space_group": "P-3m1", "cell": {"a": 4.529, "c": 7.21}, "sites": [["Ca", "1a", 0, 0, 0], ["I", "2d", "1/3", "2/3", 0.2443]]}}, "measured": ["Measured at an unlisted temperature: a = 4.480 Å and c = 6.960 Å (Wyckoff, Crystal Structures, volume 1, 1963; COD 9009097). The relaxed volume is 7.8% larger. Only the cell is compared, since that entry's coordinates are uncertain."], "notes_on_the_results": {"notes": ["Relaxed CaI₂: space group P-3m1, 3 atoms in the primitive cell, 43.49 Å³ per atom, 3.74 g/cm³", "Neighbours: Ca has 6 I at 3.15 Å [CaI₆ octahedron]. I has 3 Ca at 3.15 Å.", "The strongest bonds, judged by their lengths, form layers, and the shortest contact between those is I–I at 4.66 Å.", "Formation energy: −1.711 eV per atom, from fcc Ca (space group Fm-3m) and solid I₂ (space group Cmce).", "Magnetism: no moments survive from a start with parallel spins.", "Band gap (MS2): 4.25 eV, indirect, from Γ to M. The least direct gap is 4.82 eV, at a point near k = (0, 0.33, 0.17). Spin–orbit coupling, which is left out, may narrow this gap. In our tests on 207 iodides, pooled over methods from PBE and r²SCAN to hybrids and G₀W₀, it took 0.2 eV off the gap in the median, and up to 0.5. Here k is in the reciprocal axes of the conventional cell."]}, "run_times": {"this_calculation": ["VASP, MS2 single point (3 atoms, 48 k-points, spin-polarised, light settings): 32 s on 4 vCPUs (AMD EPYC).", "The learned potential PET-OMat, finite-difference Hessian to precondition DFT's relaxation, 2 runs (3 atoms): 9 to 11 s each on 4 vCPUs (AMD EPYC).", "VASP, MS2 relaxation, 2 runs (3 atoms, 3 steps): 52 s (48 k-points) and 98 s (196 k-points) on 4 vCPUs (AMD EPYC).", "VASP, MS2 single point with band energies (3 atoms, 75 k-points, bands at 102 k-points): 1.7 min on 4 vCPUs (AMD EPYC).", "Together these used 20 vCPU-minutes."]}}